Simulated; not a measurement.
{"formula": "SrFe12O19", "space_group": "P6_3/mmc", "property": "orbital make-up of the electronic states", "method": {"name": "r²SCAN+U (U = 2.5 eV on Fe), with Löwdin's projections of the states", "program": "our DFT code", "known_error": "In our tests on eleven compounds of Cr to Ni, VASP's U, which acts on other orbitals than our DFT code's, gave the d states 1 to 9 points more of the valence edge, in one made the lowest empty state another band's, and moved the d states' centre up by up to 0.4 eV and the anion's p down by up to 0.6 in the five where those were compared, while another choice of orbitals often changes a share by 10 to 60% of itself."}, "notes": ["Our DFT code projects the states on free atoms' orbitals, made orthogonal by Löwdin's method, and our own script averages over energy, so counts and shares are approximate.", "A shell's centre is the mean energy of the middle 80% of its filled states, over all its element's atoms, and its marks are the means around their 10% and 90% points. Its count includes its share of the bonds, so a formally empty shell has one too.", "What a shell has below the lowest energy that is counted, as in the 2s bands of N, O and F, is left out, so its count can be short.", "Energies are from the valence-band top, and states are counted down to −12 eV. A shell may have gaps between its marks, so its centre is a mean and needn't be a level. Weight in a distant band can pull a mark far out, and the centre too.", "The U lowers the filled states of the shell that it acts on and raises the empty ones, so these figures depend on its size.", "The shares of the highest filled and the lowest empty state are means over any states that are degenerate with them. Those within 0.3 eV can differ, since a flatter band nearby can outweigh that state.", "The rest of the states lies in shells that aren't named, such as most elements' outer s, or in no orbital, as between the atoms. Most metals' empty p shells aren't projected on, so their neighbours' counts and shares take in part of that weight.", "The empty d shell of Sr is projected on for the shares, and not for the counts.", "The d shell of Sr is wide enough to take in part of the neighbours' states, so its weight in the filled states can be too high.", "The remaining notes are on the crystal's structure and ground state.", "In our tests on oxides, the gap in r²SCAN with a U missed measured ones by 0.5 eV on average, and was about as often too wide as too narrow.", "r²SCAN+U can choose the wrong magnetic order, or give one to a crystal that really has none."], "structure": {"cell": {"a": 5.901, "c": 23.041}, "sites": [["Sr", "2c", "1/3", "2/3", 0.25], ["Fe", "2a", 0, 0, 0], ["Fe", "2b", 0, 0, 0.25], ["Fe", "4f", "1/3", "2/3", 0.5272], ["Fe", "4f", "1/3", "2/3", 0.6909], ["Fe", "12k", 0.1688, 0.3376, 0.1092], ["O", "4e", 0, 0, 0.1521], ["O", "4f", "1/3", "2/3", 0.0553], ["O", "6h", 0.8181, 0.6362, 0.25], ["O", "12k", 0.1569, 0.3138, 0.5526], ["O", "12k", 0.4957, 0.9914, 0.1514]], "relaxed_in": "r²SCAN+U (U = 2.5 eV on Fe)", "starting_structure": "a measured one from the Crystallography Open Database"}, "values": {"filled_shells": {"Fe 3d": {"electrons_per_atom": 5.7, "centre_eV": -5.82, "lower_mark_eV": -7.4, "upper_mark_eV": -2.0}, "O 2p": {"electrons_per_atom": 5.2, "centre_eV": -3.22, "lower_mark_eV": -6.4, "upper_mark_eV": -1.0}}, "shares_within_0.3_eV_of_the_valence_band_top_percent": {"O 2p": 79, "Fe 3d": 19, "the rest": 2}, "shares_within_0.3_eV_of_the_conduction_band_bottom_percent": {"Fe 3d": 90, "O 2p": 7, "the rest": 2}, "shares_of_the_highest_filled_state_percent": {"O 2p": 80, "Fe 3d": 18, "Sr 4d": 1, "the rest": 1}, "shares_of_the_lowest_empty_state_percent": {"Fe 3d": 88, "O 2p": 7, "the rest": 5}, "other_spins_edge_below_the_valence_band_top_eV": 0.3, "other_spins_edge_above_the_conduction_band_bottom_eV": 0.33, "top_and_bottom_have_opposite_spins": true}, "ground_state": {"method": "r²SCAN+U", "program": "our DFT code", "energy_above_hull_meV_per_atom": 1, "magnetic_order": "ferrimagnetic"}, "run_times": {"this_property": ["Our DFT code, r²SCAN+U single point with density of states, 2 runs (64 atoms, 75 k-points, 363-point k-mesh for the density of states, spin-polarised): 6.2 to 6.9 min each on 16 vCPUs (AMD EPYC).", "Of these, the runs added for the analysis of the shells (methods run: r²SCAN+U) used 1.7 vCPU-hours.", "Of these, the runs added for the analysis of the band edges (methods run: r²SCAN+U) used 1.8 vCPU-hours.", "A calculation may also rest on runs that weren't added for it."]}}